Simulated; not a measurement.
{"formula": "Ba3AlSe4Cl", "space_group": "Pnma", "property": "relaxed structure and formation energy", "method": {"name": "r²SCAN+rVV10", "program": "dft"}, "notes": ["A learned potential took the relaxation's first steps, and DFT finished it. No distortion of lower symmetry was looked for, except any that an order of spins or orbitals brings, so the crystal may be unstable against one.", "The hull is built from a list of measured and predicted phases of these elements, in the same method. Most of those were relaxed by a learned potential and then loosely by DFT, which in a few left the potential's cell as it was.", "A label such as Ba1 counts that element's sites, in the structure's order.", "The formation energy is relative to bcc Ba, fcc Al, trigonal Se and Cl₂ molecules.", "Our list of phases has no other structure of this formula, so none was compared.", "The gap in r²SCAN+rVV10 is typically 20 to 30% too narrow, by our tests."], "structure": {"cell": {"a": 12.671, "b": 9.872, "c": 8.732}, "sites": [["Ba", "4c", 0.0107, 0.25, 0.085], ["Ba", "8d", 0.1699, 0.0203, 0.5814], ["Al", "4c", 0.392, 0.25, 0.8132], ["Se", "4c", 0.2089, 0.25, 0.8654], ["Se", "4c", 0.4933, 0.25, 0.0399], ["Se", "8d", 0.0744, 0.5451, 0.1888], ["Cl", "4c", 0.2702, 0.25, 0.3386]], "relaxed_in": "r²SCAN+rVV10", "before_relaxation": {"source": "a measured one from the Crystallography Open Database", "space_group": "Pnma", "cell": {"a": 12.653, "b": 9.87, "c": 8.745}, "sites": [["Ba", "4c", 0.0125, 0.25, 0.0863], ["Ba", "8d", 0.1698, 0.0203, 0.5821], ["Al", "4c", 0.3927, 0.25, 0.813], ["Se", "4c", 0.2102, 0.25, 0.8655], ["Se", "4c", 0.4935, 0.25, 0.0389], ["Se", "8d", 0.0735, 0.5466, 0.188], ["Cl", "4c", 0.2712, 0.25, 0.3368]]}}, "values": {"formation_energy_eV_per_atom": -2.188, "energy_above_hull_meV_per_atom": 0, "cohesive_energy_eV_per_atom": 4.69, "band_gap_eV": 3.26, "gap_is_direct": false, "least_direct_gap_eV": 3.37, "density_g_per_cm3": 4.81, "volume_Å3_per_atom": 30.34, "magnetic_order": "none", "dimensions_of_bonding": 3, "is_polar": false, "nearest_neighbours_Å": {"Al–Se": 2.34, "Ba–Cl": 3.12}, "neighbours": {"Ba1": "2 Cl at 3.12 and 3.96 Å, 6 Se (3 at 3.16, 1 at 3.28 and 2 at 3.31 Å) and 1 Al at 3.79 Å [distorted BaCl₂Se₆ triangular dodecahedron]", "Ba2": "2 Cl at 3.35 and 3.57 Å, 7 Se at 3.36 to 3.70 Å and 1 Al at 3.64 Å", "Al": "4 Se (2 at 2.34 and 2 at 2.36 Å) [AlSe₄ tetrahedron, angles 106 to 120°]", "Se1, Se2 and Se3": "1 Al at 2.34 to 2.36 Å and 5 Ba at 3.16 to 3.70 Å", "Cl": "6 Ba at 3.12 to 3.96 Å"}, "lowest_mixture_of_other_formulas": [{"formula": "Ba5Al2Se8", "space_group": "Cmce", "share_of_atoms": 0.833, "formation_energy_eV_per_atom": -2.004, "structure_is_by_analogy": true}, {"formula": "BaCl2", "space_group": "Pnma", "share_of_atoms": 0.167, "formation_energy_eV_per_atom": -3.03, "structure_is_from": "the Materials Project"}], "energy_above_that_mixture_meV_per_atom": -14}, "measured": ["Measured at an unlisted temperature: a = 12.653 Å, b = 9.870 Å and c = 8.745 Å (Tudi et al., Dalton Transactions, 2019; COD 7700684). The relaxed volume is the same. In the measured cell, the relaxed fractional coordinates put every atom within 0.03 Å of its measured place.", "Measured: volume 30.34 Å³/atom (296 K, diffraction)."], "notes_on_the_results": {"notes": ["Through its 6 Se and 2 Cl, Ba1 shares faces with 6 Ba, edges with 6 Ba and 1 Al, and corners with 4 Ba and 4 Al. Through its 7 Se and 2 Cl, Ba2 shares faces with 8 Ba and 1 Al, edges with 2 Ba and 2 Al, and corners with 9 Ba. Through its 4 Se, Al shares faces with 2 Ba, edges with 5 Ba, and corners with 4 Ba.", "The relaxed crystal is itself among the listed phases, and the Materials Project or the COD lists a sample in its space group.", "No moments survive from a start with parallel spins.", "The band gap is indirect, from the zone-boundary point k = (0.5, 0, 0.5) to Γ. The least direct gap lies at Γ. Here k is in the reciprocal axes of the conventional cell."], "on_the_method": {"known_error": "On compounds with a large volume per atom in our tests, it missed measured formation enthalpies by 0.06 eV per atom and volumes by 1.7% on average. Its competing phases and elements may have used any of our builds. Put on one zero, their energies agreed within 0.13 meV per atom in nine of ten, but about one magnetic run in fifty ended in another state."}}, "run_times": {"relaxation_and_ground_state": ["The learned potential PET-MAD, first guess at the structure, which DFT may not use (36 atoms): 13 s on 4 vCPUs (AMD EPYC).", "r²SCAN+rVV10 single point, 2 runs (36 atoms): 17 s (12 k-points, spin-polarised) and 19 s (36 k-points) on 16 vCPUs (AMD EPYC).", "r²SCAN+rVV10 relaxation (36 atoms, 12 k-points, 5 steps): 20 s on 16 vCPUs (AMD EPYC).", "r²SCAN+rVV10 single point with band energies, 3 runs (36 atoms, 12 k-points): from 22 s (bands at 17 k-points) to 42 s (bands at 48 k-points) on 16 vCPUs (AMD EPYC), summing to 87 s.", "Together these used 39 vCPU-minutes."]}}